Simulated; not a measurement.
{"formula": "Ba10CuRu4O20", "space_group": "I4/m", "property": "electric field gradients and quadrupole couplings", "method": {"name": "r²SCAN+U (U = 3 eV on Cu)", "program": "dft", "known_error": "In our tests on 74 crystals, none a known magnet or with a U, 83 quadrupole couplings lay typically 10% from the measured ones, but small ones can be far off, and in four salts with nearly degenerate d orbitals Fe's Mössbauer splittings were mostly 1.6 to 3 times too large."}, "notes": ["The gradients are for atoms at rest. Vzz is the tensor's principal value of largest size. A coupling is the size of eQVzz/h, for the isotope's tabulated quadrupole moment Q (Stone, IAEA, INDC(NDS)-0833, 2021). A site's number counts its element's sites in the structure's order.", "The remaining notes are on the crystal's structure and ground state.", "r²SCAN+U can choose the wrong magnetic order, or give one to a crystal that really has none.", "Where Cu is beyond divalent, the gap and the moments can be false: r²SCAN with a U gave both to LaCuO₃, whose films are paramagnetic metals (Wang et al., arXiv:2504.07369, 2025)."], "caution": "Some of these results are doubtful; see the notes after them.", "structure": {"cell": {"a": 9.061, "c": 13.195}, "sites": [["Ba", "4e", 0, 0, 0.3542], ["Ba", "16i", 0.0977, 0.294, 0.1431], ["Cu", "2a", 0, 0, 0], ["Ru", "8h", 0.1999, 0.5974, 0], ["O", "4c", 0, 0.5, 0], ["O", "4e", 0, 0, 0.1512], ["O", "8h", 0.1062, 0.7855, 0], ["O", "8h", 0.3038, 0.3954, 0], ["O", "16i", 0.0954, 0.2989, 0.3481]], "relaxed_in": "r²SCAN+U (U = 3 eV on Cu)", "starting_structure": "a guess, made by putting other elements into another crystal's structure, and relaxing or resizing it with learned potentials"}, "values": {"sites": {"Ba1": {"Vzz_1e21_V_per_m2": 3.66, "asymmetry": 0.53, "isotope": "137Ba", "quadrupole_coupling_size_MHz": 20.9, "highest_NQR_line_MHz": 10.9}, "Ba2": {"Vzz_1e21_V_per_m2": 3.46, "asymmetry": 0.88, "isotope": "137Ba", "quadrupole_coupling_size_MHz": 19.8, "highest_NQR_line_MHz": 11.1}, "Cu": {"Vzz_1e21_V_per_m2": 17.3, "asymmetry": 0.19, "Vzz_axis": "along c (towards a neighbouring O)", "isotope": "63Cu", "quadrupole_coupling_size_MHz": 91.8, "highest_NQR_line_MHz": 46.2}, "Ru": {"Vzz_1e21_V_per_m2": -6.97, "asymmetry": 0.91, "isotope": "101Ru", "quadrupole_coupling_size_MHz": 77.5, "highest_NQR_line_MHz": 20.8}, "O1": {"Vzz_1e21_V_per_m2": 10.2, "asymmetry": 0.11, "isotope": "17O", "quadrupole_coupling_size_MHz": 6.31, "highest_NQR_line_MHz": 1.89}, "O2": {"Vzz_1e21_V_per_m2": 5.88, "asymmetry": 0.04, "isotope": "17O", "quadrupole_coupling_size_MHz": 3.64, "highest_NQR_line_MHz": 1.09}, "O3": {"Vzz_1e21_V_per_m2": 11.2, "asymmetry": 0.12, "isotope": "17O", "quadrupole_coupling_size_MHz": 6.93, "highest_NQR_line_MHz": 2.07}, "O4": {"Vzz_1e21_V_per_m2": 10.6, "asymmetry": 0.13, "isotope": "17O", "quadrupole_coupling_size_MHz": 6.55, "highest_NQR_line_MHz": 1.96}, "O5": {"Vzz_1e21_V_per_m2": 6.68, "asymmetry": 0.24, "isotope": "17O", "quadrupole_coupling_size_MHz": 4.13, "highest_NQR_line_MHz": 1.23}}}, "ground_state": {"method": "r²SCAN+U", "program": "dft", "energy_above_hull_meV_per_atom": 3, "magnetic_order": "antiferromagnetic"}, "notes_on_the_results": {"notes": ["By Löwdin's projections, Cu's d orbitals hold 9.27 electrons, and dxy + dx²−y² − (dxz + dyz)/2 − dz² is +0.62, with z along the axis of Vzz. These counts move charge from anions to cations, so they compare only between sites with like neighbours, and to about 0.03 electron. A positive imbalance makes Vzz more positive, but uneven p orbitals, which aren't counted, often outweigh it.", "The gradients are those of the magnetic state, whose order, uneven filling of the orbitals or slight distortion can give a site a gradient or an asymmetry that the structure's symmetry forbids. Where it makes a site's atoms differ, the largest is given. Vzz runs from +2.46 to +3.46 at Ba2, from −6.97 to +2.64 at Ru, from +8.9 to +11.2 at O3, from +9.6 to +10.6 at O4 and from +5.48 to +6.68 at O5. An NQR line leaves out the hyperfine field of that order, which would split it.", "Where the asymmetry is near 1, Vzz's sign and axis say little.", "The remaining notes are on the crystal's structure and ground state.", "The lowest calculated mixture of competing phases rests on the fitted energy of Cu, with which that metal's compounds are usually off by 0.1 eV for each of its atoms, and seldom by over 0.3. Alloys and other metal-rich compounds of Cu are left out in r²SCAN+U, and one of them might lower the mixture.", "In its magnetic order, a distortion strains the crystal by up to 0.4% and shifts atoms by up to 0.03 Å, which is averaged out in the structure that is given.", "The electrons with a U may settle in several states, and this is the lowest that a search found in this cell.", "The crystal has moments on Ru, which has no U, and in our tests on such compounds so narrow a gap in r²SCAN+U was typically a seventh of HSE06's.", "The ground state leaves out spin–orbit coupling, which is strong on Ru, and can change or remove the moments, and with them the order and any gap."]}, "run_times": {"this_property": ["r²SCAN+U single point with electric field gradients (70 atoms, 108 k-points, spin-polarised): 8.7 min on 32 vCPUs (Intel Xeon).", "r²SCAN+U single point (70 atoms, 108 k-points, spin-polarised): 12 min on 32 vCPUs (Intel Xeon).", "Together these used 11 vCPU-hours."]}}